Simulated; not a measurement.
{"formula": "Ba2ZnO3", "space_group": "C2/c", "property": "band gap's change with temperature", "method": {"name": "the non-adiabatic theory of Allen, Heine and Cardona, with r²SCAN's electrons and harmonic phonons from displaced atoms in a supercell", "program": "VASP 6.6.1, with our DFT code for the Born charges, the electronic permittivity and the expansion's effect on the gap; UPET 0.3.1 for the learned potentials; phonopy 4.13.0 to test the phonons; and our own scripts for the force constants, the longest polar waves, Fröhlich's estimate and the expansion", "known_error": "In our tests on tetrahedral group IV, III–V and II–VI semiconductors, 12 slopes near 300 K were typically 12% off measurement, mostly too gentle, and 15 zero-point shifts 40% off (most against the values in Miglio et al., arXiv:2011.12765), mostly too large in size, but other crystals may err far more: in LiH the method missed nearly all of the gap's measured fall from 0 to 300 K."}, "notes": ["Each shift, and each change of the cell, is from the static crystal, whose atoms are at rest. A band edge's shift is positive upward in energy. The edges' wave vectors are the ground state's, and a real or warm crystal may order its valleys otherwise. Excitons, spin–orbit coupling and the phonons' anharmonicity are left out.", "The thermal expansion is by the quasi-harmonic approximation to first order, in the learned potential PET-OMAD, on a structure that the potential relaxed and DFT didn't. Its strains are put on the cell that is given, and DFT gives their effect on the gap.", "Such potentials' expansions are typically 10 to 20% off measurement, and sometimes far more, and they often err on which axis expands more.", "The phonons were calculated in one supercell, of 72 atoms and with one wave vector for its electrons, and interpolated to a mesh of 12×12×6, with a correction for longer polar waves.", "A broadening of the levels by 20 meV leaves the polar phonons' part of the slope unsure by about 20%, and usually too steep.", "Fröhlich's binding, αħω, is what the field of the polar phonons alone would give a carrier at its band edge, and is only for comparison. Its mass is the square of the mean of √m over directions and over the edge's bands, a polar phonon's energy from the edge.", "A band edge's k is in the reciprocal vectors of the cell that is given.", "The remaining notes are on the crystal's structure and ground state.", "The gap in r²SCAN is typically 20 to 30% too narrow, by our tests."], "caution": "Some of these results are doubtful; see the notes after them.", "values": {"slope_at_300_K_meV_per_K": null, "zero_point_shift_meV": null, "shift_at_300_K_meV": null, "change_from_0_to_300_K_meV": null, "band_gap_at_300_K_in_r²SCAN_eV": null, "by_vibrations_at_a_fixed_lattice": {"slope_at_300_K_meV_per_K": -0.78, "zero_point_shift_meV": -413, "shift_at_300_K_meV": -547}, "valence_edge_at_a_fixed_lattice": {"at": "a point near k = (0, 0.38, 0)", "slope_at_300_K_meV_per_K": 0.37, "zero_point_shift_meV": 265, "shift_at_300_K_meV": 328}, "conduction_edge_at_a_fixed_lattice": {"at": "Γ", "slope_at_300_K_meV_per_K": -0.4, "zero_point_shift_meV": -148, "shift_at_300_K_meV": -218}, "frohlich_coupling": {"hole": 6.8, "electron": 2.1}, "frohlich_binding_meV": {"hole": 333, "electron": 101}, "frohlich_mass_m_e": {"hole": 4.3, "electron": 0.38}, "mean_electronic_permittivity": 4.0, "mean_static_permittivity": 18.7, "mean_polar_phonon_meV": 49, "mean_phonon_meV": 28, "rms_displacement_along_one_axis_pm": {"O": {"0 K": 6.5, "300 K": 10.6}, "Zn": {"0 K": 4.1, "300 K": 8.2}, "Ba": {"0 K": 3.8, "300 K": 9.2}}}, "structure": {"cell": {"a": 5.849, "b": 11.374, "c": 12.585, "beta": 93.29}, "sites": [["Ba", "8f", 0.2336, 0.2051, 0.3474], ["Ba", "8f", 0.2409, 0.1037, 0.925], ["Zn", "8f", 0.2294, 0.4983, 0.8362], ["O", "4e", 0, 0.003, 0.25], ["O", "4e", 0, 0.4063, 0.25], ["O", "8f", 0.1818, 0.3297, 0.8669], ["O", "8f", 0.2271, 0.0985, 0.5352]], "relaxed_in": "r²SCAN", "starting_structure": "a measured one from the Crystallography Open Database"}, "ground_state": {"method": "r²SCAN", "program": "our DFT code", "energy_above_hull_meV_per_atom": 0, "band_gap_eV": 3.44, "magnetic_order": "none"}, "notes_on_the_results": {"notes": ["The expansion changes the volume by +0.65% at 0 K and +1.58% at 300 K, by which temperature it has changed a by +0.56%, b by +0.51% and c by +0.48%.", "That would move the gap by −31 meV at 0 K and −70 meV at 300 K, with a slope of −0.189 meV/K.", "A check by a second learned potential gave no usable result.", "With that expansion the gap's shifts at 0 and 300 K would be −444 and −616 meV, with a slope of −0.966 meV/K. Those totals are too unsure to be among the values, and the shifts at a fixed lattice aren't those of a real crystal.", "Halving that mesh moves the shifts at 0 and 300 K by 39 and 23 meV, and the slope by 0.09 meV/K.", "A hole couples so strongly that it may well trap itself, which this theory leaves out.", "In VASP's runs for the vibrations, the gap between the wave vectors of the ground state's edges is 3.45 eV before any shift."]}, "run_times": {"this_property": ["Our DFT code, r²SCAN single point (24 atoms, 24 k-points): 16 s on 4 vCPUs (AMD EPYC).", "Our DFT code, r²SCAN single point, 4 runs (24 atoms, 120 k-points): 12 to 18 s each on 16 vCPUs (AMD EPYC), summing to 63 s.", "Our DFT code, r²SCAN DFPT permittivity and Born charges with their ground state (24 atoms, 24 k-points, further k-points of its own for the field's response): 25 s on 16 vCPUs (AMD EPYC).", "The learned potential PET-OMAD, relaxation, and quasi-harmonic phonons in supercells (24-atom unit cell): 3.3 min on 16 vCPUs (AMD EPYC).", "Our DFT code, r²SCAN single point with band energies, 4 runs (24 atoms, 24 k-points, bands at 34 k-points): 10 to 15 s each on 16 vCPUs (AMD EPYC), summing to 49 s.", "Our DFT code, r²SCAN single point with band energies (24 atoms, 24 k-points, bands at 1 k-point): 14 s on 4 vCPUs (AMD EPYC).", "The learned potential PET-MAD, relaxation, and quasi-harmonic phonons in supercells (24-atom unit cell): 2.5 min on 16 vCPUs (Intel Xeon)."]}}